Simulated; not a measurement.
{"formula": "Nb5VPt2", "space_group": "P-4m2", "property": "relaxed structure and formation energy", "method": {"name": "r²SCAN", "program": "dft", "known_error": "On magnetic metals in our tests, it missed measured formation enthalpies by 0.08 eV per atom and volumes by 2% on average. Its competing phases and elements may have used any of our builds. Put on one zero, their energies agreed within 0.13 meV per atom in nine of ten, but about one magnetic run in fifty ended in another state."}, "notes": ["A learned potential took the relaxation's first steps, and DFT finished it. No distortion of lower symmetry was looked for, except any that an order of spins or orbitals brings, so the crystal may be unstable against one.", "The values with spin–orbit coupling rest on a further run, with no atom moved and the spins started along c. All the others leave it out.", "The hull is built from a list of measured and predicted phases of these elements, in the same method. Most of those were relaxed by a learned potential and then loosely by DFT, which in a few left the potential's cell as it was.", "In our tests the cohesive energies of 22 transition metals missed by 0.4 eV per atom on average, and a compound carries its elements' errors in proportion.", "The states at the Fermi level are averaged over about 0.1 eV.", "A label such as Nb1 counts that element's sites, in the structure's order.", "The formation energy is relative to bcc Nb, bcc V and fcc Pt.", "Our list of phases has no other structure of this formula, so none was compared.", "r²SCAN can give a metal moments that are too large, or that the real one lacks, and can choose the wrong order."], "caution": "Some of these results are doubtful; see the notes after them.", "structure": {"cell": {"a": 5.132, "c": 5.105}, "sites": [["Nb", "1a", 0, 0, 0], ["Nb", "4k", 0.2497, 0.5, 0.2538], ["V", "1d", 0, 0, 0.5], ["Pt", "2g", 0, 0.5, 0.7476]], "relaxed_in": "r²SCAN", "before_relaxation": {"source": "a calculated one from the Open Quantum Materials Database", "space_group": "P-4m2", "cell": {"a": 5.153, "c": 5.1}, "sites": [["Nb", "1a", 0, 0, 0], ["Nb", "4k", 0.2493, 0.5, 0.2526], ["V", "1d", 0, 0, 0.5], ["Pt", "2g", 0, 0.5, 0.7463]]}}, "values": {"formation_energy_eV_per_atom": -0.448, "energy_above_hull_meV_per_atom": 15, "cohesive_energy_eV_per_atom": 6.47, "band_gap_eV": 0.0, "states_at_fermi_level_per_eV_per_atom": 1.03, "unenhanced_sommerfeld_coefficient_mJ_per_K2_per_mol_of_atoms": 2.43, "density_g_per_cm3": 11.18, "volume_Å3_per_atom": 16.81, "magnetic_order": "antiferromagnetic", "kind_of_order_is_decided_in_this_method": false, "net_moment_μB_per_formula_unit": 0.0, "formation_energy_with_spin_orbit_eV_per_atom": -0.457, "band_gap_with_spin_orbit_eV": 0.0, "states_at_fermi_level_with_spin_orbit_per_eV_per_atom": 1.02, "dimensions_of_bonding": 3, "is_polar": false, "nearest_neighbours_Å": {"Nb–V": 2.55, "Nb–Nb": 2.56, "Nb–Pt": 2.83}, "neighbours": {"Nb1": "2 V at 2.55 Å (180° apart), 4 Pt at 2.87 Å and 8 Nb at 3.15 Å", "Nb2": "8 Nb (2 at 2.56 to 2.57 and 6 at 3.10 to 3.16 Å), 4 Pt (1 at 2.83, 2 at 2.87 and 1 at 2.88 Å) and 2 V at 3.13 Å", "V": "10 Nb (2 at 2.55 and 8 at 3.13 Å, the nearest two 180° apart) and 4 Pt at 2.86 Å", "Pt": "10 Nb (2 at 2.83, 6 at 2.87 and 2 at 2.88 Å) and 2 V at 2.86 Å [icosahedron]"}, "lowest_mixture_of_other_formulas": [{"formula": "Nb3Pt", "space_group": "Pm-3n", "share_of_atoms": 0.833, "formation_energy_eV_per_atom": -0.457, "structure_is_from": "the Materials Project"}, {"formula": "V3Pt", "space_group": "Pm-3n", "share_of_atoms": 0.167, "formation_energy_eV_per_atom": -0.492, "structure_is_from": "the Materials Project"}], "energy_above_that_mixture_meV_per_atom": 15}, "notes_on_the_results": {"notes": ["The magnetic order is undecided, since the lowest states are too close to rank with confidence."]}, "run_times": {"relaxation_and_ground_state": ["The learned potential PET-OMat, first guess at the structure, which DFT may not use (8 atoms): 8 s on 4 vCPUs (AMD EPYC).", "r²SCAN single point, 9 runs: from 10 s (8 atoms, 250 k-points, light settings) to 42 s (8 atoms, 784 k-points, spin-polarised) on 4 vCPUs (AMD EPYC), summing to 4.1 min.", "r²SCAN single point, 6 runs (spin-polarised): from 17 s (16 atoms, 128 k-points, light settings) to 99 s (32 atoms, 196 k-points) on 16 vCPUs (AMD EPYC), summing to 4.0 min.", "r²SCAN relaxation, 4 runs (spin-polarised): from 16 s (8 atoms, 250 k-points, 5 steps) to 70 s (32 atoms, 72 k-points, 4 steps) on 16 vCPUs (AMD EPYC), summing to 2.8 min.", "r²SCAN single point (8 atoms, 250 k-points, spin-polarised, light settings): 47 s on 4 vCPUs (AMD EPYC).", "r²SCAN single point with band energies (32 atoms, 196 k-points, bands at 62 k-points, spin-polarised): 2.4 min on 16 vCPUs (AMD EPYC).", "r²SCAN single point with density of states (32 atoms, 36 k-points, 288-point k-mesh for the density of states, spin-polarised): 1.9 min on 16 vCPUs (AMD EPYC).", "r²SCAN+SOC single point with density of states (32 atoms, 36 k-points, 288-point k-mesh for the density of states): 2.8 min on 16 vCPUs (AMD EPYC).", "Together these used 4.0 vCPU-hours."]}}